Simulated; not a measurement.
{"step": "IrCp(CO)2* + H* → Ir(CO)2* + CpH*", "abbreviations": {"CpH": "cyclopentadiene, C5H6", "Cp": "cyclopentadienyl, C5H5"}, "face": "IrAl(110)", "about": "Part of a network of reactions for the thermal atomic layer deposition of IrAl on itself. The slab was cut from the crystal at rev-vdW-DF2's lattice (a = 3.006 Å), and is 6.5 Å thick, with its lowest 50% of atoms held and Al and Ir outermost. In rev-vdW-DF2 it had the lowest surface energy, by only 1 to 3%, of 8 endings of 5 low-index faces that aren't polar, each in its smallest cell, at chemical potentials midway between those of the film's equilibria with its two neighbouring solids. In rev-vdW-DF2's tests of this slab with Cl, CO and an adatom, a finer k-mesh than the energies' moved an energy of adsorption by up to 0.04 eV (2.2%), a wider cell (where the site was the same) by 0.02 eV (1.0%), and more held layers by 0.08 eV (4.1%), where the percentages are of those energies' mean size.", "method": "Plane-wave PAW DFT in our DFT code. rev-vdW-DF2 made the structures and vibrations, from starts that learned potentials proposed, and r²SCAN+rVV10, optB88-vdW and RPBE are single points on those structures. optB88-vdW is close kin to rev-vdW-DF2, so their agreement shows little, and RPBE has no dispersion, so it binds large fragments too weakly. A star marks what is adsorbed. Each fragment is alone in its cell on a clean face, where a film that grows is crowded and rough. Energies are electronic, with no zero-point energy unless they say so. The slab is Al56Ir56, with its lowest 56 atoms held, in a cell of 1.79 nm² by 25 Å, with a dipole correction. Its k-mesh is 2×2 shifted for structures and 2×2 shifted for energies, which are extrapolated from a Gaussian smearing of 0.2 eV. Each energy had a search for lower electronic states. rev-vdW-DF2's also tested for a magnet, and the other methods have spin only where it found one. Wavenumbers are with the slab held still, so by the reduced mass the stretch of a bond to one of its atoms is too low, by up to about half where that atom is much the lighter. Reactants and products are each at their lowest found, and apart, from runs that aren't among those timed here. For a metal complex that any cycle doses, a whole silane, H2, O2, O3 and N2O, that is only among the forms in which it lands from the gas. Atoms count as bonded within 1.22 times the sum of their covalent radii plus 0.1 Å, and hollows of different stacking aren't told apart.", "search": "The learned potential PET-MAD began 64 scans, and refined the lowest. Another learned potential climbed from 32 copies of the lowest tops. DFT tried 3 of the lowest paths, and a lower one may exist. Moves between sites and conformers are taken to be faster than the step. One calculator jumped between all these structures, which is the likely cause of any warning on its trajectory's energy.", "known_errors": ["Against 15 barriers of small molecules on Ru, Rh, Ir and NiAl, derived from measurements (three are those of functionals that match molecular beams, one of them RPBE), the mean absolute error was 0.41 eV (46% of the mean size) in rev-vdW-DF2, 0.50 (55%) in r²SCAN+rVV10, 0.35 (39%) in optB88-vdW and 0.16 (18%) in RPBE. On average rev-vdW-DF2 put the 7 from the gas 0.56 eV (77%) too low, the 5 splittings on the surface 0.29 eV (31%) too low and the 3 recombinations 0.28 eV (22%) too high. In rev-vdW-DF2, 29 differences between them of over 0.2 eV (0.87 on average) were 58% off, and 86% had the right sign. So rev-vdW-DF2 missed our pass mark (0.2 eV and 25%, with differences under 50% off and 85% right in sign). RPBE met it. Trends between faces are barely tested. No measured case had a halogen, a precursor or a large ligand, or was on Mo or a silicide.", "In all 26 whole reactions that were checked against tabulated enthalpies (of metal halides, carbonyls and RuO₄), all four methods put the way from the gaseous precursor to the film too far uphill, by a mean 1.6 to 1.9 eV a molecule (47% to 57% of the mean size). Their spread doesn't show this error, and how it's shared among the steps is unknown.", "A random 162 steps were searched again on PET-MAD alone, about three times as hard and from another seed. In rev-vdW-DF2 its top was over 0.1 eV lower (about 14% of a typical barrier) in 24, and that much higher in 11. Only 10 of the lower ones were converged saddles that lead to the products, and those were at most 0.5 eV lower.", "As a test of the program alone, VASP made r²SCAN+rVV10 single points on the same structures for 1099 steps of smaller fragments without spin. Its barriers differed from our DFT code's by a mean 0.004 eV (0.6% of their mean size), and by at most 0.03."], "outcome": "The top is a saddle that was converged on DFT's forces, with a negative curvature along its mode. DFT relaxations from its two sides gave the structures before and after it. Those could stop at 0.05 eV/Å, so either may be a shelf and no true minimum. It's the highest point of a path of several stages, not all of which DFT followed.", "top_above_the_reactants_eV": {"r²SCAN+rVV10": 1.99, "optB88-vdW": 1.74, "RPBE": 1.87}, "reaction_energy_eV": {"rev-vdW-DF2": -0.29, "r²SCAN+rVV10": -0.3, "optB88-vdW": -0.31, "RPBE": -0.26, "range": "0.05 eV, 17% of their mean size (0.02 eV without RPBE)", "signs": "agree"}, "rates": {"about": "By transition-state theory, at kT/h over the highest in free energy of the top and the two sides, with no tunnelling, diffusion or count of equivalent paths. Where two fragments meet, a constant is per site, and is to be multiplied by both coverages. The adsorbate's atoms vibrate harmonically on a rigid slab, with imaginary modes and those under 50 cm⁻¹ raised to that, which understates the entropy of what is loosely bound.", "°C": [200, 300, 400], "forward": {"rev-vdW-DF2_zero_point_change_to_the_top_eV": -0.03, "rev-vdW-DF2_prefactor_over_the_top_at_300_°C_per_s": "1.4e+13", "log10_rate_constant_per_s": {"rev-vdW-DF2": [-6.2, -2.8, -0.4], "r²SCAN+rVV10": [-7.7, -4.0, -1.5], "optB88-vdW": [-5.0, -1.8, 0.4], "RPBE": [-6.4, -3.0, -0.6], "range": [2.7, 2.2, 1.9], "range_without_RPBE": [2.7, 2.2, 1.9]}}, "backward": {"rev-vdW-DF2_zero_point_change_to_the_top_eV": -0.14, "rev-vdW-DF2_prefactor_over_the_top_at_300_°C_per_s": "2.1e+13", "log10_rate_constant_per_s": {"rev-vdW-DF2": [-8.0, -4.2, -1.5], "r²SCAN+rVV10": [-9.6, -5.5, -2.7], "optB88-vdW": [-7.0, -3.4, -0.8], "RPBE": [-7.9, -4.1, -1.5], "range": [2.6, 2.1, 1.9], "range_without_RPBE": [2.6, 2.1, 1.9]}}}, "in_rev-vdW-DF2": {"apart": {"IrCp(CO)2*": "Ir to 1 Al and 2 Ir; C to 1 Ir (×2)", "H*": "H to 1 Ir", "Ir(CO)2*": "Ir to 2 Al and 2 Ir", "CpH*": "C to 1 Ir (×4)"}, "along_the_path": {"before": {"eV_against_the_top_on_the_structures_mesh": -0.57, "parting_Ir1–C10_Å": 2.23, "forming_C10–H16_Å": 2.43, "bonded": "Ir to 2 Al and 2 Ir; C to 1 Ir (×2); H to 1 Al"}, "top": {"eV_against_the_top_on_the_structures_mesh": 0.0, "parting_Ir1–C10_Å": 2.48, "forming_C10–H16_Å": 1.54, "bonded": "Ir to 2 Al and 2 Ir; C to 1 Ir (×2)"}, "after": {"eV_against_the_top_on_the_structures_mesh": -1.01, "parting_Ir1–C10_Å": 3.44, "forming_C10–H16_Å": 1.11, "bonded": "Ir to 2 Al and 2 Ir; C to 1 Ir (×2)"}}, "at_the_top": {"bonds_to_the_slab_Å": {"Ir1–Al(s)": [2.5, 2.56], "Ir1–Ir(s)": [2.93, 3.04], "C6–Ir(s)": [2.27], "C8–Ir(s)": [2.24]}, "own_bonds_Å": {"C2–C4": 1.36, "C4–C6": 1.47, "C6–C8": 1.45, "Ir1–C10": 2.48, "C2–C10": 1.48, "C8–C10": 1.52, "Ir1–C12": 1.89, "C12–O13": 1.16, "Ir1–C14": 1.91, "C14–O15": 1.16, "Ir1–H16": 1.69}, "bader_charge_e": -1.01, "bader_charges_e": {"Ir1": -0.33, "C2": -0.01, "C4": -0.07, "C6": -0.13, "C8": -0.12, "C10": -0.08, "C12": 0.95, "O13": -1.11, "C14": 0.92, "O15": -1.11}, "work_function_eV": {"clean": 5.18, "with_it": 4.87}, "d_band_centre_of_the_bonded_atoms_when_clean_eV": -1.7, "largest_move_of_a_slab_atom_Å": 0.21, "wavenumbers_cm-1": "814i 37 53 60 77 85 92 97 113 125 188 210 294 333 365 398 443 463 484 489 555 597 705 727 761 791 867 896 911 950 985 1036 1041 1067 1097 1218 1222 1301 1334 1512 1847 1973 2007 2992 3006 3027 3102 3133", "structure_Å": "Ir1 0.00 0.00 1.89; C2 -0.23 2.74 3.25; H3 -1.02 2.29 3.85; C4 -0.23 4.01 2.78; H5 -1.02 4.75 2.93; C6 1.03 4.28 2.08; H7 1.52 5.25 2.23; C8 1.81 3.06 2.10; H9 2.88 3.11 2.31; C10 1.02 2.03 2.89; H11 1.58 1.59 3.72; C12 0.85 -1.37 2.88; O13 1.34 -2.20 3.51; C14 -1.72 -0.06 2.71; O15 -2.71 -0.06 3.31; H16 1.42 0.91 1.92; Al(s) 1.32 0.86 -0.13; Al(s) -1.26 -0.99 -0.04; Ir(s) -1.21 1.68 -0.18; Ir(s) 1.28 -1.79 -0.21; Ir(s) 1.30 3.51 -0.04"}}, "notes": ["Whatever has over nine atoms other than H is in a wider cell than the rest. Each energy is taken against its own cell's clean slab."], "run_times": ["a search for a fragment's poses with the learned potential PET-MAD (127 atoms): 1,507 s on 16 vCPUs (AMD EPYC).", "a search for a step's saddles with the learned potential PET-MAD (128 atoms): 5,102 s on 16 vCPUs (Intel Xeon).", "rev-vdW-DF2 search for a saddle and its ends in our DFT code, with the learned potential PET-MAD choosing the steps (128 atoms): 7,215 s on 16 vCPUs (AMD EPYC).", "rev-vdW-DF2 relaxation of a slab in our DFT code (112 atoms): 81 s on 16 vCPUs (AMD EPYC).", "rev-vdW-DF2 single point on a slab in our DFT code, with a search for lower electronic states, 3 runs (112 to 128 atoms): 57 to 1,219 s each on 16 vCPUs (AMD EPYC, Intel Xeon).", "r²SCAN+rVV10 single point on a slab in our DFT code, with a search for lower electronic states, 2 runs (112 to 128 atoms): 245 to 501 s each on 16 vCPUs (AMD EPYC, Intel Xeon).", "optB88-vdW single point on a slab in our DFT code, with a search for lower electronic states, 2 runs (112 to 128 atoms): 61 to 75 s each on 16 vCPUs (AMD EPYC).", "RPBE single point on a slab in our DFT code, with a search for lower electronic states, 2 runs (112 to 128 atoms): 50 to 57 s each on 16 vCPUs (AMD EPYC, Intel Xeon).", "searches for saddles and their ends with a learned potential, and not DFT (128 atoms): 22 s on one shared H100.", "rev-vdW-DF2 force constants of an adsorbate by finite differences in our DFT code, 3 runs (128 atoms): 944 to 2,906 s each on 16 vCPUs (AMD EPYC, Intel Xeon)."]}